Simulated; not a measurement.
{"defect": "a dangling bond on Ge, backed by two Ge and one Si", "passivant": "N in place of the Ge", "place": "0.5 Å into the Si₀.₂₅Ge₀.₇₅ from interface 2, relaxed Si₀.₂₅Ge₀.₇₅(001) under SiO₂", "stack": "SiO₂ on relaxed Si₀.₂₅Ge₀.₇₅(001)", "series": ["one dangling bond's passivants (at H112, a dangling bond on Ge, backed by two Ge and one Si) in a stack of SiO₂ on relaxed Si₀.₂₅Ge₀.₇₅(001), by the passivant", "N in place of the Ge on the dangling bonds in a stack of SiO₂ on relaxed Si₀.₂₅Ge₀.₇₅(001)"], "model": "The clean cell has 212 atoms and is 11.2 × 11.2 Å in the plane. It repeats 18 Å of Si₀.₂₅Ge₀.₇₅ and 12 Å of amorphous SiO₂, with no vacuum. In the plane the Si₀.₂₅Ge₀.₇₅ has r²SCAN's lattice constant (a = 5.611 Å). The alloy is ordered, but its atoms that bond to the film's anions are all Si, and those that bear H are Ge. Its band edges are those of a 16-atom cell of another order, which in r²SCAN lay within 0.06 eV (about 10% of the gap) of the mean of six random 64-atom ones. The film is one small, fully bonded network of about 2.2 g/cm³, which stands in for the glass. The channel's atoms with one, two and three bonds to O number 5, 2 and 1 at interface 1, and 4, 3 and 2 at interface 2. The cell has the bonds of a model of SiO₂ on relaxed Si₀.₅Ge₀.₅(001). That is one of 48 networks that were annealed by switching bonds under a model of springs, with four H atoms on chosen sorts of site. The learned potential PET-MAD relaxed the lowest, and r²SCAN chose among eight for a low energy, a clean gap, a small field in the channel and a usual density. The cell was aged until 47 anneals and pushes with PET-MAD proposed nothing that r²SCAN put 0.01 eV lower. r²SCAN then relaxed its atoms and its period. A real interface has many local structures, and this is only one. The alloy's order has two planes of pure Ge and two of half Ge in turn, which a trend with depth will follow.", "method": "Plane-wave PAW DFT in our DFT code, with waves that fade out about a cutoff of 510 eV and end at 561, the one k-point (¼, ¼, ¼) and 0.01 eV of Gaussian smearing. The meta-GGA r²SCAN and the screened hybrid HSE06 each relaxed all the atoms, at a fixed lattice. The learned potential PET-MAD, which knows no charge, relaxed 10 starts of the bare defect and 17 with the passivant, and proposed their forms. Rough neutral single points, and then the relaxed states' orbitals, suggested which charges could be stable with the Fermi level between about -1.6 and 2.5 eV on HSE06's scale below. No charge past ±4 was tried, nor past ±2 in a cell that differs from the clean one only by an O atom or an added H. r²SCAN relaxed the likeliest forms, and any that were built by rule, with the charge +1, 0 or −1 when bare and +1, 0, −1 or −2 with the passivant. HSE06 relaxed the lowest of them, and further starts. Each charge's lowest state was then solved again with a free spin and a search for lower electronic states. A charge counts only if it stays at the defect, and its periodic images are removed by this study's own solution of Komsa and Pasquarello's model for layered dielectrics. The single points are only of the charges that HSE06 holds. So small a cell can't show a shallow level. A layer's band edges are calculated apart, in the same functional on a k-mesh, and lined up by the potential at its inner atoms. They are the bulk material's, and lack a thin layer's confinement, though a monolayer's are those of the lone sheet. A crystal's have r²SCAN's shift from spin–orbit coupling, which nothing else has, and a glass's lie in the tails of its bands. No energy has vibrations or temperature.", "known_errors": "Against 10 measured activation energies of H₂'s reaction with dangling bonds and of the H's loss, with zero-point terms, HSE06 was 0.35 eV off on average (16% of their size). That missed our marks, but beat predicting no change between like cases. The others' mean misses were: HISS 0.36 eV (17%), r²SCAN 0.39 eV (18%). At the Si and Ge of a channel, its barriers counted from H₂ in the gas were on average 0.33 eV too low (21%), and its energies to free an H atom 0.48 eV too high (18%). Some of the measured barriers count from H₂ dissolved in the oxide, which could move that first error by 0.1 eV (6%) either way. Those are all in Si, SiGe, SiC or SiO₂, and no other material's, passivant's or step's energy was checked. r²SCAN's anharmonic X–H stretches were on average 2.6% from 12 measured ones, some of them on free surfaces. That failed our check, as it did no better between like cases than predicting no change. Against 10 measured levels of dangling bonds at Si and SiC under SiO₂, HSE06 was 0.58 eV off on average (28% of the gap). That failed our check, as it did no better between like cases than predicting no change. On Si its +1/0 levels were on average 0.31 eV too low (28%), and its 0/−1 levels 0.13 eV too high (12%). On SiC those of a C adatom over a second-layer C, which may not be the measured centre, were 2.01 eV too high (62%). Against 46 measured levels of main-group defects in bulk crystals, placed in the middle of such stacks' channels, HSE06 gave a value for 43, and was 0.13 eV off on average (7% of the gap). That missed our marks, but beat predicting no change between like cases. Against 24 measured levels of transition metals placed likewise, HSE06 was 0.18 eV off on average (13% of the gap). That passed our check. Against 9 measured levels in insulators, which are less surely assigned, HSE06 gave a value for 7, and was 0.54 eV off on average (8% of the insulator's calculated gap), mostly too low. That missed our marks, but beat predicting no change between like cases. Against 36 measured valence offsets at insulators, HSE06 was 0.73 eV off on average (36% of their size), mostly too low. That missed our marks, but beat predicting no change between like cases. HSE06's isotropic hyperfine couplings were a median of 22% from 9 measured ones. That missed our marks, but beat predicting no change between like cases. This stack's HSE06 barrier for electrons from Si₀.₂₅Ge₀.₇₅ into amorphous SiO₂, as a mean over its interfaces, is 0.81 eV (26%) under one laboratory's measurement. A 4×4 k-mesh moved r²SCAN's formation energies of seven defects by up to 0.03 eV (about 1%) in a stack on Si that is 12 Å wide, and a Si vacancy's by 0.18 eV (about 5%) in one of 11 Å. The search for forms had one round unless the method says two, and it can miss a lower one, above all in a glass. After one round, a harder search put some charge over 0.1 eV lower in r²SCAN in 18 of 70 random defects, by 0.55 eV on average (19% of those formation energies) and up to 1.3. After two, a third round did so in 8 of 50 others, by 0.47 eV on average (23% of those formation energies) and up to 1.0. A state with fewer than two unpaired electrons had our DFT code's light search for lower electronic states, and its standard one lowered none of 180 such states. In 139 defects, VASP's r²SCAN levels on the same structures differed by 0.02 eV on average (0.8% of the first layer's HSE06 gap). In 73 cases drawn at random, a wider search from another seed found a passivated form over 0.1 eV lower in r²SCAN for 21, by up to 3.44 eV (74% of its binding energy). In 69 cases, VASP's r²SCAN binding energy on the same structures differed by 0.03 eV on average (0.5%).", "notes": ["Bare: At a level outside the gap of Si₀.₂₅Ge₀.₇₅, one of the two charges would in time give its carrier to those bands. It stays at the defect here, since this thin cell's gap is wider or its own atoms hold it."], "conventions": "Edges, levels and orbitals count from each functional's own valence edge of Si₀.₂₅Ge₀.₇₅, where that layer comes nearest to the bare defect. A built-in field makes that edge vary with depth, which moves any energy that changes the charge. A binding energy is what it takes to remove the passivant, and a reaction energy is negative where passivation gives energy off. A solid element has its r²SCAN structure, a dense k-mesh, and no spin unless it's Cr, Mn, Fe, Co or Ni. An energy at an edge or at mid-gap has the Fermi level there in Si₀.₂₅Ge₀.₇₅, and each defect in its lowest held charge. Atoms keep their numbers in the clean stack, added ones follow those, and z runs across the layers. Each near atom is at its periodic image nearest the defect, so a bond may cross the cell's edge. An IAO charge is an atom's charge in our DFT code's intrinsic atomic orbitals.", "band_edges_eV": {"HSE06": {"Si₀.₂₅Ge₀.₇₅": {"valence": 0.0, "conduction": 0.83}, "amorphous SiO₂": {"valence": -4.38, "conduction": 3.09}}, "HISS": {"Si₀.₂₅Ge₀.₇₅": {"valence": 0.0, "conduction": 1.11}, "amorphous SiO₂": {"valence": -4.92, "conduction": 3.62}}, "TASK": {"Si₀.₂₅Ge₀.₇₅": {"valence": 0.0, "conduction": 0.82}, "amorphous SiO₂": {"valence": -4.14, "conduction": 4.36}}, "r²SCAN": {"Si₀.₂₅Ge₀.₇₅": {"valence": 0.0, "conduction": 0.48}, "amorphous SiO₂": {"valence": -3.74, "conduction": 2.62}}, "G₀W₀ from HSE06, in the bulk crystal, on HSE06's scale, with no like correction to the defect's levels": {"known_error": "G₀W₀'s edges aren't shown to be better than the hybrids'. It has no vertex terms or vibrations, its gap of Si is 1.41 eV, or 26% over the 1.12 measured at room temperature, and a start from r²SCAN made seven crystals' gaps 6 to 15% narrower.", "Si₀.₂₅Ge₀.₇₅": {"valence": -0.53, "conduction": 0.48}}}, "reaction_energy_at_mid-gap_eV": {"exchanging atoms with N₂ molecules and Ge": {"HSE06": 0.64, "HISS": 0.83, "r²SCAN": 0.53}}, "effect on the gap of Si₀.₂₅Ge₀.₇₅": {"bare, it has a deep level in the gap; with the passivant, it has a deep level in the gap": ["HSE06", "HISS", "TASK"], "bare, it has a deep level in the gap; with the passivant, it is neutral across the gap": ["r²SCAN"]}, "lowest_held_charges_as_the_Fermi_level_rises_through_that_gap": {"bare": {"HSE06": ["0", "−1"], "HISS": ["0", "−1"], "TASK": ["0", "−1"], "r²SCAN": ["0", "−1"]}, "passivated": {"HSE06": ["0", "−1", "−2"], "HISS": ["0", "−2"], "TASK": ["0", "−2"], "r²SCAN": ["0"]}}, "charge_transition_levels_eV": {"bare": {"+1/0": {"HSE06": -0.4, "HISS": -0.32, "TASK": -0.7, "r²SCAN": -0.54}, "0/−1": {"HSE06": 0.34, "HISS": 0.63, "TASK": 0.22, "r²SCAN": 0.14}}, "passivated": {"0/−1": {"HSE06": 0.81, "HISS": 1.08, "TASK": 0.81, "r²SCAN": 0.52}, "−1/−2": {"HSE06": 0.82, "HISS": 0.93, "TASK": 0.63, "r²SCAN": 0.59}}}, "agreement_of_the_functionals": {"all_give_the_reaction_with_the_elements_one_sign": true}, "bare_at_mid-gap_in_HSE06": [{"charge": "−1", "net_spin_moment_mu_B": 0, "atoms": [{"atom": "Ge5", "bonds_angstrom": {"Si4": 2.504, "Ge14": 2.541, "Ge13": 2.561}, "bond_angles_degrees": [90.0, 99.8, 100.4], "iao_charge": -0.24, "iao_charge_in_the_clean_stack": -0.03}], "largest_move_of_a_host_atom_angstrom": {"within 5 Å": 0.46, "beyond": 0.04}, "localised_orbitals": [{"eV": -0.07, "spin": "both", "filling": 1.0, "share_on_the_near_atoms": 0.71, "largest_shares": {"Ge5": 0.34, "Si4": 0.07, "Ge13": 0.07}}], "included_correction_for_periodic_images_eV": 0.04}], "passivated_in_HSE06": [{"charge": "0", "net_spin_moment_mu_B": 0, "atoms": [{"atom": "N213", "bonds_angstrom": {"Si4": 1.788, "Ge14": 1.985, "Ge13": 2.0}, "bond_angles_degrees": [109.9, 120.4, 122.2], "iao_charge": -0.93}], "new_bonds_angstrom": {"Si4–N213": 1.79, "Ge13–N213": 2.0, "Ge14–N213": 1.99}, "largest_move_of_a_host_atom_angstrom": {"within 5 Å": 0.44, "beyond": 0.36}, "included_correction_for_periodic_images_eV": 0.0, "near_atoms_angstrom": {"N213": [0.0, 0.0, 0.0], "Si4": [-1.08, -1.14, -0.85], "Ge14": [1.61, -0.67, 0.95], "Ge13": [-0.68, 1.66, 0.89], "O110": [-2.62, -0.85, -0.36], "O111": [-0.79, -2.67, -0.35], "O191": [-1.13, -1.31, -2.53], "Ge18": [-2.24, 0.66, 2.5], "Ge23": [0.65, -2.32, 2.46], "Si10": [-3.61, -0.52, 0.94], "O157": [2.22, 2.94, -1.12], "Si15": [-0.48, -3.76, 0.84], "Si8": [3.56, -1.66, -0.13], "Ge29": [-0.82, -0.86, 3.83], "Si2": [-1.54, 3.77, -0.19], "O207": [3.04, -2.27, -1.55], "Ge22": [3.18, 0.67, 2.51]}}, {"charge": "−1", "net_spin_moment_mu_B": 1, "atoms": [{"atom": "N213", "bonds_angstrom": {"Si4": 1.752, "Ge14": 1.942, "Ge13": 2.107}, "bond_angles_degrees": [105.4, 123.1, 124.2], "iao_charge": -0.97}], "new_bonds_angstrom": {"Si4–N213": 1.75, "Ge13–N213": 2.11, "Ge14–N213": 1.94}, "largest_move_of_a_host_atom_angstrom": {"within 5 Å": 0.47, "beyond": 0.28}, "hirshfeld_spins": {"Ge13": 0.18, "N213": 0.1, "Si2": 0.1, "Ge21": 0.06}, "hyperfine_couplings_MHz": [{"atom": "Ge13", "isotope": "Ge-73", "isotropic": -286.1, "principal_values": [-294.8, -282.6, -281.0]}, {"atom": "Si2", "isotope": "Si-29", "isotropic": -108.0, "principal_values": [-127.9, -100.1, -95.9]}, {"atom": "N213", "isotope": "N-14", "isotropic": 110.8, "principal_values": [106.4, 107.3, 118.7]}, {"atom": "Ge12", "isotope": "Ge-73", "isotropic": -53.5, "principal_values": [-56.6, -52.9, -51.0]}], "localised_orbitals": [{"eV": 0.63, "spin": "up", "filling": 1.0, "share_on_the_near_atoms": 0.51, "largest_shares": {"Ge13": 0.16, "Si2": 0.09, "N213": 0.09, "Ge21": 0.07}}], "included_correction_for_periodic_images_eV": 0.02}, {"charge": "−2", "net_spin_moment_mu_B": 0, "atoms": [{"atom": "N213", "bonds_angstrom": {"Si4": 1.646, "Ge14": 1.776}, "bond_angles_degrees": [136.6], "iao_charge": -1.07}], "new_bonds_angstrom": {"Si4–N213": 1.65, "Ge14–N213": 1.78}, "largest_move_of_a_host_atom_angstrom": {"within 5 Å": 0.64, "beyond": 0.19}, "localised_orbitals": [{"eV": 0.44, "spin": "both", "filling": 1.0, "share_on_the_near_atoms": 0.49, "largest_shares": {"Ge13": 0.28, "Si2": 0.08, "N213": 0.08, "Ge21": 0.06}}], "included_correction_for_periodic_images_eV": 0.12}], "charges_tried_and_not_held_with_the_passivant": {"HSE06": {"+1": "a hole lay in the stack's own filled states, wholly or in part"}, "r²SCAN": {"+1": "a hole lay in the stack's own filled states, wholly or in part"}}, "run_times": ["r²SCAN relaxation in our DFT code, 6 runs (211 to 212 atoms): 55 to 160 s each on 16 vCPUs (AMD EPYC).", "search of the defect's forms with the learned potential PET-MAD, 2 runs (211 atoms): 205 to 221 s each on 16 vCPUs (AMD EPYC, Intel Xeon).", "r²SCAN single point with a search for lower states in our DFT code, 4 runs (211 to 212 atoms): 132 to 423 s each on 16 vCPUs (AMD EPYC).", "r²SCAN rough single points on the proposed forms in our DFT code, 3 runs (211 atoms): 22 to 119 s each on 16 vCPUs (AMD EPYC, Intel Xeon).", "HSE06 relaxation in our DFT code (212 atoms): 328 s on 16 vCPUs (AMD EPYC).", "HSE06 single point with a search for lower states in our DFT code, 4 runs (211 to 212 atoms): 38 to 40 s each on one H200.", "HSE06 relaxation in our DFT code, 3 runs (211 atoms): 15 to 27 s each on one H200.", "HISS single point with a search for lower states in our DFT code, 3 runs (211 atoms): 54 to 59 s each on one H200.", "HISS single point with a search for lower states in our DFT code, 4 runs (211 to 212 atoms): 53 to 64 s each on one H100.", "TASK single point with a search for lower states in our DFT code, 4 runs (211 to 212 atoms): 133 to 445 s each on 16 vCPUs (AMD EPYC).", "r²SCAN relaxation in our DFT code, 11 runs (211 to 212 atoms): 12 to 29 s each on one H100.", "r²SCAN single point with a search for lower states in our DFT code, 3 runs (211 atoms): 12 to 14 s each on one H100.", "HSE06 relaxation in our DFT code, 4 runs (211 atoms): 16 to 29 s each on one H100.", "HSE06 single point with a search for lower states in our DFT code, 3 runs (211 atoms): 38 to 43 s each on one H100.", "TASK single point with a search for lower states in our DFT code, 3 runs (211 atoms): 12 to 15 s each on one H100."]}